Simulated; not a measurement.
{"title": "F* + H* → HF(g), at the two atoms of one dimer (Si–F and Ge–H) on otherwise H-covered Si(001)-2×1", "sort": "recombinative desorption", "process": "epitaxy on Si from the vapour, or its doping, pretreatment or contamination", "equation": "F* + H* → HF(g)", "surface": "H-covered Si(001)-2×1: rows of dimers, eight to a cell. Each dangling bond bears H, except at the reacting site. The site is the two atoms of one dimer (Si and Ge), of which the first bears F and the second H. In the equation, * marks a group on the surface.", "series": [{"series": "recombinative desorption, as the reaction changes (crystal: Si; face: (001)-2×1; cover of the other sites: H; site: the two atoms of one dimer; site's atoms: Si and Ge)", "what_changes": "the reaction", "here": "F* + H* → HF(g), at the two atoms of one dimer (Si–F and Ge–H)"}, {"series": "recombinative desorption, as the site's atoms change (reaction: F* + H* → HF(g); crystal: Si; face: (001)-2×1; cover of the other sites: H; site: the two atoms of one dimer)", "what_changes": "the site's atoms", "here": "at the two atoms of one dimer (Si–F and Ge–H)"}, {"series": "recombinative desorption, as the cover of the other sites changes (reaction: F* + H* → HF(g); crystal: Si; face: (001)-2×1; at the two atoms of one dimer (Si–F and Ge–H))", "what_changes": "the cover of the other sites", "here": "H"}, {"series": "recombinative desorption, as the face changes (reaction: F* + H* → HF(g); crystal: Si; cover of the other sites: H; site's atoms: Si and Ge)", "what_changes": "the face", "here": "(001)-2×1, at the two atoms of one dimer (Si–F and Ge–H)"}, {"series": "recombinative desorption, as the site changes (reaction: F* + H* → HF(g); crystal: Si; face: (001)-2×1; cover of the other sites: H; site's atoms: Si and Ge)", "what_changes": "the site", "here": "at the two atoms of one dimer (Si–F and Ge–H)"}], "method": {"slab": "The slab has 7 atomic layers, and was built at the bulk's r²SCAN+rVV10 lattice constants. Its lowest two layers are held, as is the underside's ending of H. The top's reconstruction and cover were chosen, and weren't tested against others. For this record DFT relaxed all but the 64 held atoms of the slab's 160 (GeSi₁₁₁H₄₇F), in a periodic cell of 15.37 by 15.37 Å at 90° (2.36 nm²) that is 25 Å high. Any DFT that went into making the slab beforehand, as for its lattice constants, was done in our DFT code, another plane-wave PAW code.", "dft": "Plane-wave PAW DFT in VASP 6.6.1, with a cutoff of 500 eV, the single k-point (0.25, 0.25), Gaussian smearing of 0.02 eV and a dipole correction. Each gas is one molecule in a box, at the same cutoff. The PAW datasets are VASP's F_GW_new, Ge_d, H_GW and Si, whose projectors are applied in real space on slabs. Structures were converged on r²SCAN+rVV10's own forces, to 0.03 eV/Å unless a doubt says otherwise, by our optimiser, in which a learned potential only chooses the next point. Each energy is then a single point from a fresh start, with its total moment held at a whole number. Where a closed shell on a slab had orbitals that polarise easily, or a narrow gap, a start with opposed moments was tried too, and a triplet if that won, if the gap was narrow or, in r²SCAN+rVV10, if one atom had filled and empty levels close together. A molecule with a small gap was tried at other total moments. Other methods began from r²SCAN+rVV10's moments, and on a slab kept an open shell's total. The lowest state is given, and that search can miss a lower one. The values in HSE06-D3(BJ), rev-vdW-DF2 and RPBE are such single points on r²SCAN+rVV10's structures, and not those methods' own minima or saddles. RPBE has no dispersion term, so can put a state that dispersion binds, as it does a large adsorbed molecule, far too high. The values on a finer k-mesh are single points on the same structures. Short launches in RPBE start each run, seed its spins, and print the charges of r²SCAN+rVV10's orbitals, which they then hold still. Their energies and forces, of which VASP can warn, aren't used.", "search": "Paths were searched with the potential PET-MAD (PET-MAD-S 1.6, learned from r²SCAN without spin), with D3(BJ) added. From 3 choices of reacting atoms it relaxed 189 poses with the bonds half made, tried to climb from 3 of them to saddles, and drove the bonds from 20 other starts, and found 23 paths, repeats included. One of the lowest paths was then tried in DFT. Each saddle has a negative curvature in DFT, and was followed down on both sides. A lower path, or another reaction altogether, may exist.", "clusters": "A value “on a cluster” is the slab's in HSE06-D3(BJ), plus the named method's less HSE06-D3(BJ)'s on H13FGeSi8, which is cut from each structure around the reacting atoms, with H on its 12 cut bonds. A gas is its own cluster. Those runs are PySCF's, all-electron and scalar-relativistic (X2C), with density fitting and no counterpoise correction. The functionals are in x2c-TZVPPall with added diffuse functions, and the VV10 and rVV10 terms are evaluated on densities that were converged without them. Whatever the cluster leaves out, such as most of a molecule's binding by dispersion, stays the hybrid's. As a test of the cut, the change from r²SCAN+rVV10 to HSE06-D3(BJ) in the barrier differs by 0.01 eV between cluster and slab, or 0% of that value. In six other cases, ωB97M-V's values on a cluster lay a mean 0.07 eV (6%) from its values on the whole slab in our DFT code, mostly binding more, and 0.19 eV (25%) for one adsorption.", "zero_point_terms": "They are harmonic, from the vibrations of 8 atoms at and around the reacting bonds, with all the others held. Each is for r²SCAN+rVV10's own states, and needn't suit a method whose value is between others. DFT's are from central differences of 0.03 Å, which soften the turning of an X–H, so that a free H₂'s or HF's reads up to about 200i cm⁻¹. "}, "known_errors": ["This sort of step missed our check against measurements. Against 6 measured barriers to the desorption of H₂ from Si, Ge and diamond, and of HCl and HBr from Ge, with zero-point terms added and the lowest of our mechanisms for each, r²SCAN+rVV10 was off by 0.33 eV on average (15% of their mean size), and too high in 4. On the same structures the error was 0.34 eV (15%) in HSE06-D3(BJ), 0.43 eV (19%) in rev-vdW-DF2, 0.49 eV (21%) in RPBE. Of 8 differences over 0.3 eV between those cases, r²SCAN+rVV10 had the right sign in 8, and was off by 0.63 eV (39%) on average. Most of the references rest on desorption peaks with an assumed prefactor, and are uncertain by about 15%. The largest misses, on diamond, are each for one mechanism. These checks, and any counts of repeated searches, are from calculations in our DFT code, another code. On our DFT code's structures for 81 cases, VASP's barriers and energies differed from that code's by a mean 0.016 eV in r²SCAN+rVV10 (1.4% of their mean size), by 0.009 eV or less in HSE06-D3(BJ) and RPBE (under 1%), and by 0.031 eV in rev-vdW-DF2 (3%). In the 38 quickest of 64 cases that were repeated whole, r²SCAN+rVV10's values differed by a median 0.013 eV (1%). But three of those searches ended with another path or site, and had values up to fourfold, or 1.5 eV, apart.", "In 94 random steps of this kind, a second search with two to four times the tries found a path more than 0.1 eV lower, or one with no barrier, in 6, where barriers averaged 1.0 eV. Six slower ones hadn't ended, and neither search can find a mechanism that wasn't among its routes.", "In our DFT code, a finer k-mesh moved barriers and reaction energies by under 0.01 eV on average (under 1%), and by 0.17 eV at most.", "Energies are electronic ones, extrapolated to no smearing, with no zero-point, thermal or entropy terms and no spin–orbit coupling. They hold for this slab and coverage, and the slab's size wasn't varied for this case."], "reacting_bonds": {"site_and_mechanism": "the two groups join and leave", "bonds_to_form": ["F159–H160"], "bonds_to_break": ["Ge12–H160"], "pairs_that_the_search_drew_together": ["Si11–H160"], "bonds_free_to_break_or_stay": ["Si11–F159"]}, "outcome": "One saddle was found on the path. The path's largest rise is from the surface before the step to the products apart.", "values": [{"quantity": "barrier", "definition": "The energy of the saddle less that of the surface before the step.", "eV": {"r²SCAN+rVV10": 2.55, "HSE06-D3(BJ)": 2.51, "rev-vdW-DF2": 2.29, "RPBE": 2.34, "ωB97M-V on a cluster": 2.64, "r²SCAN+rVV10 on a finer k-mesh": 2.55}, "agreement": "The slab's 3 methods with dispersion span 0.26 eV, or 10% of r²SCAN+rVV10's value.", "zero_point_term_to_add_eV": {"r²SCAN+rVV10": -0.04}}, {"quantity": "reverse barrier", "definition": "The energy of the saddle less that of the path's end.", "eV": {"r²SCAN+rVV10": 0.02, "HSE06-D3(BJ)": 0.07, "rev-vdW-DF2": 0.06, "RPBE": 0.11, "ωB97M-V on a cluster": 0.09, "r²SCAN+rVV10 on a finer k-mesh": 0.02}, "agreement": "The slab's 3 methods with dispersion span 0.05 eV.", "zero_point_term_to_add_eV": {"r²SCAN+rVV10": -0.06}}, {"quantity": "largest rise", "definition": "Each method's own largest rise from one state to a later one, between the reactants and the products, among the states that it calculated. In r²SCAN+rVV10 it's from the surface before the step to the products apart.", "eV": {"r²SCAN+rVV10": 2.87, "HSE06-D3(BJ)": 2.7, "rev-vdW-DF2": 2.52, "RPBE": 2.34, "ωB97M-V on a cluster": 2.9, "r²SCAN+rVV10 on a finer k-mesh": 2.87}, "agreement": "The slab's 3 methods with dispersion span 0.35 eV, or 12% of r²SCAN+rVV10's value.", "zero_point_term_to_add_eV": {"r²SCAN+rVV10": -0.03}}, {"quantity": "reaction energy", "definition": "The energy of the products apart less that of the surface before the step. It's negative where the step releases energy. The surface after is the lowest of 3 relaxed forms.", "eV": {"r²SCAN+rVV10": 2.87, "HSE06-D3(BJ)": 2.7, "rev-vdW-DF2": 2.52, "RPBE": 2.27, "ωB97M-V on a cluster": 2.9, "r²SCAN+rVV10 on a finer k-mesh": 2.87}, "agreement": "The slab's 3 methods with dispersion agree on the sign, and span 0.35 eV, or 12% of r²SCAN+rVV10's value. RPBE, without dispersion, has the same sign as r²SCAN+rVV10.", "zero_point_term_to_add_eV": {"r²SCAN+rVV10": -0.03}}, {"quantity": "reaction energy before anything leaves", "definition": "The energy of the path's end less that of the surface before the step.", "eV": {"r²SCAN+rVV10": 2.53, "HSE06-D3(BJ)": 2.44, "rev-vdW-DF2": 2.24, "RPBE": 2.23, "ωB97M-V on a cluster": 2.55, "r²SCAN+rVV10 on a finer k-mesh": 2.53}, "agreement": "The slab's 3 methods with dispersion agree on the sign, and span 0.29 eV, or 11% of r²SCAN+rVV10's value. RPBE, without dispersion, has the same sign as r²SCAN+rVV10.", "zero_point_term_to_add_eV": {"r²SCAN+rVV10": 0.01}}, {"quantity": "desorption energy of what leaves", "definition": "The energy of the products apart less that of the path's end. It includes the surface's relaxation afterwards, and no barrier to it was searched for.", "eV": {"r²SCAN+rVV10": 0.34, "HSE06-D3(BJ)": 0.26, "rev-vdW-DF2": 0.28, "RPBE": 0.05, "ωB97M-V on a cluster": 0.34, "r²SCAN+rVV10 on a finer k-mesh": 0.34}, "agreement": "The slab's 3 methods with dispersion agree on the sign, and span 0.08 eV, or 24% of r²SCAN+rVV10's value. RPBE, without dispersion, has the same sign as r²SCAN+rVV10.", "zero_point_term_to_add_eV": {"r²SCAN+rVV10": -0.05}}], "rate_constants": {"about": "log₁₀ of rates in s⁻¹ over one saddle at one site, by harmonic transition-state theory. Each takes its method's energies, and r²SCAN+rVV10's quantum vibrations of the atoms that the zero-point terms cover, with those under 50 cm⁻¹ raised to that. The spread is that of the methods with dispersion. It isn't the whole error, since tunnelling, other paths, anharmonic motion and the other atoms' entropy are left out. None is given where a barrier is too low for the theory, or from a molecule that the method binds by under 3kT. They haven't been checked against measurements, and aren't rates of growth or etching.", "tables": [{"of": "From the surface before the step over the saddle. The products lie above this saddle, so the whole step can be far slower.", "rates": [{"celsius": 400, "log10_per_second": {"r²SCAN+rVV10": -5.7, "HSE06-D3(BJ)": -5.4, "rev-vdW-DF2": -3.8, "RPBE": -4.1, "ωB97M-V on a cluster": -6.4}, "spread_in_decades": 2.6}, {"celsius": 600, "log10_per_second": {"r²SCAN+rVV10": -1.4, "HSE06-D3(BJ)": -1.1, "rev-vdW-DF2": 0.1, "RPBE": -0.1, "ωB97M-V on a cluster": -1.9}, "spread_in_decades": 2.0}, {"celsius": 800, "log10_per_second": {"r²SCAN+rVV10": 1.4, "HSE06-D3(BJ)": 1.6, "rev-vdW-DF2": 2.6, "RPBE": 2.4, "ωB97M-V on a cluster": 1.0}, "spread_in_decades": 1.6}, {"celsius": 1000, "log10_per_second": {"r²SCAN+rVV10": 3.2, "HSE06-D3(BJ)": 3.4, "rev-vdW-DF2": 4.3, "RPBE": 4.1, "ωB97M-V on a cluster": 2.9}, "spread_in_decades": 1.4}]}]}, "notes": ["HSE06-D3(BJ)'s exact exchange is on VASP's coarser grid (PRECFOCK = Fast). "], "states": {"about": "All of these are r²SCAN+rVV10's, unless a key names another method. An atom's number is its place in the cell, and a bonded neighbour is any atom within about 1.3 times the sum of the covalent radii, which at a saddle can be a mere contact. Energies count from the surface before the step, with any arriving gas far away. An imaginary wavenumber is from DFT's curvature along a direction that the optimiser's model gave, so its size is roughly a lower limit. Stiff vibrations are the harmonic ones above 1300 cm⁻¹, of the atoms around the reacting bonds alone. A slab's gap and edges are those of the whole thin slab at its k-points, surface states and underside included, so they aren't the material's own. Those points omit Γ, so they can overstate even the slab's gap, and serve only to compare states. Where a molecule has no bound empty level, its LUMO is a state of its box. The dipole is the whole cell's, and is positive where its positive end is on top. Bader's charges are left out where their basins were doubtful, and on a slab with covalent bonds between like atoms, where their signs can mislead. Hirshfeld's are on another scale, and are usually several times smaller. ", "in_order": [{"state": "the surface before the step", "is": "a minimum", "energy_eV": 0.0, "lengths_Å": {"F159–H160": 3.57, "Ge12–H160": 1.54, "Si11–H160": 3.34, "Si11–F159": 1.62}, "stiff_vibrations_per_cm": [2067], "bonded_neighbours_Å": {"Si11": "F159 1.62, Si27 2.35, Si23 2.35, Ge12 2.45", "Ge12": "H160 1.54, Si28 2.39, Si24 2.39, Si11 2.45", "F159": "Si11 1.62", "H160": "Ge12 1.54"}, "hirshfeld_charges_e": {"Si11": 0.19, "Ge12": 0.05, "F159": -0.2, "H160": -0.06}, "gap_eV": {"r²SCAN+rVV10": 1.97, "HSE06-D3(BJ)": 2.4}, "band_edges_from_the_vacuum_eV": {"r²SCAN+rVV10": {"highest_filled": -5.47, "lowest_empty": -3.5}, "HSE06-D3(BJ)": {"highest_filled": -5.72, "lowest_empty": -3.32}}, "dipole_e_Å": 0.09}, {"state": "the path's start", "is": "a minimum", "energy_eV": 0.0, "lengths_Å": {"F159–H160": 3.57, "Ge12–H160": 1.54, "Si11–H160": 3.34, "Si11–F159": 1.62}}, {"state": "the saddle", "is": "a saddle", "energy_eV": 2.55, "lengths_Å": {"F159–H160": 1.06, "Ge12–H160": 2.08, "Si11–H160": 2.16, "Si11–F159": 1.98}, "angles_deg": {"Ge12–H160–F159": 136, "Si11–F159–H160": 85}, "imaginary_wavenumber_per_cm": 240, "stiff_vibrations_per_cm": [1822], "bonded_neighbours_Å": {"Si11": "F159 1.98, Si23 2.33, Si27 2.33, Ge12 2.43", "Ge12": "Si24 2.42, Si28 2.42, Si11 2.43", "F159": "H160 1.06, Si11 1.98", "H160": "F159 1.06"}, "hirshfeld_charges_e": {"Si11": 0.13, "Ge12": -0.1, "F159": -0.09, "H160": 0.11}, "gap_eV": {"r²SCAN+rVV10": 1.83, "HSE06-D3(BJ)": 2.24}, "dipole_e_Å": 0.21}, {"state": "the path's end", "is": "a minimum", "energy_eV": 2.53, "lengths_Å": {"F159–H160": 0.96, "Ge12–H160": 2.43, "Si11–H160": 2.38, "Si11–F159": 2.25}, "stiff_vibrations_per_cm": [3201], "bonded_neighbours_Å": {"Si11": "F159 2.25, Si23 2.32, Si27 2.33, Ge12 2.43", "Ge12": "Si11 2.43, Si28 2.44, Si24 2.44", "F159": "H160 0.96, Si11 2.25", "H160": "F159 0.96"}, "hirshfeld_charges_e": {"Si11": 0.12, "Ge12": -0.11, "F159": -0.12, "H160": 0.15}, "gap_eV": {"r²SCAN+rVV10": 1.66, "HSE06-D3(BJ)": 2.07}, "dipole_e_Å": 0.22}, {"state": "the surface after the step", "is": "a minimum", "bonded_neighbours_Å": {"Si11": "Si23 2.33, Si27 2.33, Ge12 2.40", "Ge12": "Si11 2.40, Si24 2.46, Si28 2.46"}, "hirshfeld_charges_e": {"Si11": 0.1, "Ge12": -0.07}, "gap_eV": {"r²SCAN+rVV10": 1.22, "HSE06-D3(BJ)": 1.62}, "band_edges_from_the_vacuum_eV": {"r²SCAN+rVV10": {"highest_filled": -5.27, "lowest_empty": -4.06}, "HSE06-D3(BJ)": {"highest_filled": -5.46, "lowest_empty": -3.84}}, "dipole_e_Å": 0.15}, {"state": "the leaving gas", "is": "a molecule of HF", "lengths_Å": {"F159–H160": 0.92}, "stiff_vibrations_per_cm": [4053], "bonded_neighbours_Å": {"F159": "H160 0.92", "H160": "F159 0.92"}, "hirshfeld_charges_e": {"F159": -0.22, "H160": 0.22}, "homo_lumo_gap_eV": {"r²SCAN+rVV10": 9.71, "HSE06-D3(BJ)": 10.72}}]}, "structures": {"about": "Positions in Å of the reacting groups and the atoms that hold them, with the vacuum along +z. The slab is periodic in its plane, so two bonded atoms may be printed a cell apart. The minima and saddles are r²SCAN+rVV10's.", "the path's start": "Si11 8.38 7.69 14.96; Ge12 10.83 7.69 15.02; Si23 7.79 5.75 13.76; Si24 11.43 5.75 13.76; Si27 7.79 9.62 13.76; Si28 11.43 9.63 13.76; F159 7.79 7.69 16.46; H160 11.36 7.69 16.46", "the saddle": "Si11 8.61 7.69 14.67; Ge12 10.98 7.69 15.22; Si23 7.78 5.72 13.75; Si24 11.43 5.79 13.79; Si27 7.78 9.66 13.75; Si28 11.43 9.59 13.79; F159 8.42 7.68 16.64; H160 9.47 7.68 16.65", "the path's end": "Si11 8.67 7.69 14.61; Ge12 11.00 7.69 15.29; Si23 7.78 5.72 13.75; Si24 11.43 5.81 13.80; Si27 7.78 9.66 13.74; Si28 11.43 9.57 13.79; F159 8.25 7.69 16.82; H160 9.20 7.69 16.92"}, "run_times": ["relaxations with the learned potential PET-MAD and D3(BJ) (160 atoms): 29 s on 8 vCPUs (Intel Xeon).", "search for the step's paths with the learned potential PET-MAD and D3(BJ) (160 atoms): 4,029 s on 16 vCPUs (AMD EPYC).", "single points of a molecule or a capped cluster in HSE06-D3(BJ), ωB97M-V, r²SCAN+rVV10, in a triple-zeta basis, in PySCF, 4 runs (21 to 23 atoms): 190 to 250 s each on 16 vCPUs (AMD EPYC, Intel Xeon).", "single points of a molecule or a capped cluster in HSE06-D3(BJ), ωB97M-V, r²SCAN+rVV10, in a triple-zeta basis, in PySCF (2 atoms): 7 s on 8 vCPUs (AMD EPYC)."]}